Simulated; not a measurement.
{"formula": "Sc4Pt5", "space_group": "P6_3/mcm", "property": "orbital make-up of the electronic states", "method": {"name": "r²SCAN, with Löwdin's projections of the states", "program": "our DFT code", "known_error": "In our tests on 61 crystals, our DFT code and VASP agreed within 0.05 eV on a centre and 1 point on a share nine times in ten, but another choice of orbitals often changes a share by 10 to 60% of itself, and typically moves a centre by 0.1 eV, or by 0.3 for an early metal's d and 0.7 for a metal's p."}, "notes": ["Our DFT code projects the states on free atoms' orbitals, made orthogonal by Löwdin's method, and our own script averages over energy, so counts and shares are approximate.", "A shell's centre is the mean energy of the middle 80% of its filled states, over all its element's atoms, and its marks are the means around their 10% and 90% points. Its count includes its share of the bonds, so a formally empty shell has one too.", "Energies are from the Fermi level, and states are counted down to −12 eV, or −17 for Sc 3d. A shell may have gaps between its marks, so its centre is a mean and needn't be a level. Weight in a distant band can pull a mark far out, and the centre too.", "Densities of states are of both spins, and are converged to about 5%, except beside narrow peaks and in dips. Those at the Fermi level are averaged over about 0.1 eV, so beside a steep edge they take in its tail.", "The rest of the states lies in shells that aren't named, such as most elements' outer s, or in no orbital, as between the atoms. Most metals' empty p shells aren't projected on, so their neighbours' counts and shares take in part of that weight.", "The d shell of Sc is wide enough to take in part of the neighbours' states, so its weight in the filled states and at the Fermi level can be too high.", "These states are calculated without spin–orbit coupling, which would split Pt 5d."], "structure": {"cell": {"a": 7.999, "c": 5.683}, "sites": [["Sc", "2b", 0, 0, 0], ["Sc", "6g", 0.3673, 0, 0.25], ["Pt", "4d", "1/3", "2/3", 0], ["Pt", "6g", 0.7031, 0, 0.25]], "relaxed_in": "r²SCAN", "starting_structure": "a calculated one from the Alexandria database"}, "values": {"filled_shells": {"Sc 3d": {"electrons_per_atom": 1.8, "centre_eV": -3.01, "lower_mark_eV": -5.2, "upper_mark_eV": -0.4}, "Pt 5d": {"electrons_per_atom": 9.0, "centre_eV": -3.55, "lower_mark_eV": -5.0, "upper_mark_eV": -1.9}}, "states_at_the_fermi_level_per_eV_per_atom": 0.45, "mean_states_per_eV_per_atom_in_ranges_from_the_fermi_level": {"−1.5 to 0 eV": 0.44, "−0.3 to 0 eV": 0.46, "0 to 0.3 eV": 0.51, "0 to 1.5 eV": 0.68}, "shares_at_the_fermi_level_percent": {"Sc 3d": 51, "Pt 5d": 17, "the rest": 32}, "states_at_the_fermi_level_per_eV_per_atom_of_its_element": {"Sc 3d": 0.52, "Pt 5d": 0.14}}, "ground_state": {"method": "r²SCAN", "program": "our DFT code", "energy_above_hull_meV_per_atom": 91, "magnetic_order": "none"}, "notes_on_the_results": {"notes": ["Within 1.5 eV of the Fermi level the density of states, per eV and atom and averaged over about 0.1 eV, is highest (1.43) at the upper end of that range. Within 1.5 eV of the Fermi level it is lowest (0.22) at −0.85 eV."]}, "run_times": {"this_property": ["Our DFT code, r²SCAN single point with density of states (18 atoms, 150 k-points, 1,200-point k-mesh for the density of states): 56 s on 16 vCPUs (Intel Xeon)."]}}